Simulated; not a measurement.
{"series": "ZnO with 4 Li on cation sites and 4 X on cation sites, in a cell of 48 formula units, stress-free", "what_changes": "the element X", "about": "These values are gathered from the members' own records, and the series may have further members that aren't given here. A pair of members is compared in the methods that have both. The methods disagree on it if two put it in opposite orders, each by more than any stated margin, and it's otherwise too close to tell if one is within that margin. Signs are counted likewise. A percentage is null where the mean size is within the margin. Agreement between methods doesn't show that they're right.", "quantities": [{"quantity": "the rock salt phase's energy over the wurtzite phase's, in meV per formula unit", "methods_and_checks": ["DFT, from structures that the learned potential PET-MAD proposed. Each semilocal functional has its own relaxations, and any other method is a single point on those of r²SCAN+rVV10. Rock salt's cations are always quasi-random. The nearest checks against measurements follow, for r²SCAN+rVV10. The dopant's share past which rock salt is lower than wurtzite, against where it first appears in films: 33% off on 4 values (mark 25%). This missed our marks. It's 49% against 35 to 40% in AlScN, 37% against 58% in ZnMgO, and 19% against 30% in AlCrN."], "members": [{"member": "B", "r²SCAN+rVV10": 137.4, "r²SCAN": 176.4, "PBEsol": 191.7, "LDA": 187.2, "HSE06": 221.1}, {"member": "Al", "r²SCAN+rVV10": 81.0, "r²SCAN": 130.9, "PBEsol": 137.0, "LDA": 122.0, "HSE06": 179.0}, {"member": "Ga", "r²SCAN+rVV10": 87.5, "r²SCAN": 138.8, "PBEsol": 152.4, "LDA": 138.5, "HSE06": 192.8}, {"member": "In", "r²SCAN+rVV10": 62.8, "r²SCAN": 114.0, "PBEsol": 133.8, "LDA": 120.4, "HSE06": 168.6}, {"member": "Sc", "r²SCAN+rVV10": 36.5, "r²SCAN": 87.6, "PBEsol": 104.6, "LDA": 86.5, "HSE06": 138.8}, {"member": "Y", "r²SCAN+rVV10": 58.1, "r²SCAN": 107.3, "PBEsol": 118.1, "LDA": 103.7, "HSE06": 156.2}], "agreement": {"margin": 2.0, "all methods": {"on_each_member's_sign": {"agree": 6, "disagree": 0}, "on_each_pair's_order": {"agree": 14, "disagree": 0, "too_close_to_tell": 1}}, "r²SCAN against r²SCAN+rVV10": {"on_each_member's_sign": {"agree": 6, "disagree": 0}, "on_each_pair's_order": {"agree": 15, "disagree": 0}, "mean_difference": 48.6, "mean_absolute_difference_as_percent_of_the_mean_size": 63.0, "mean_absolute_difference_in_changes_between_members_as_percent_of_their_mean_size": 11.2}, "PBEsol against r²SCAN+rVV10": {"on_each_member's_sign": {"agree": 6, "disagree": 0}, "on_each_pair's_order": {"agree": 15, "disagree": 0}, "mean_difference": 62.4, "mean_absolute_difference_as_percent_of_the_mean_size": 80.8, "mean_absolute_difference_in_changes_between_members_as_percent_of_their_mean_size": 20.4}, "LDA against r²SCAN+rVV10": {"on_each_member's_sign": {"agree": 6, "disagree": 0}, "on_each_pair's_order": {"agree": 14, "disagree": 0, "too_close_to_tell": 1}, "mean_difference": 49.2, "mean_absolute_difference_as_percent_of_the_mean_size": 63.7, "mean_absolute_difference_in_changes_between_members_as_percent_of_their_mean_size": 16.3}, "HSE06 against r²SCAN+rVV10": {"on_each_member's_sign": {"agree": 6, "disagree": 0}, "on_each_pair's_order": {"agree": 15, "disagree": 0}, "mean_difference": 98.9, "mean_absolute_difference_as_percent_of_the_mean_size": 128.0, "mean_absolute_difference_in_changes_between_members_as_percent_of_their_mean_size": 22.4}}}, {"quantity": "the wurtzite phase's gap, in eV", "methods_and_checks": ["DFT, from structures that the learned potential PET-MAD proposed. Each semilocal functional has its own relaxations, and any other method is a single point on those of r²SCAN+rVV10. The gap counts a defect's level. The nearest checks against measurements follow. The HSE06 gap, against AlScN, AlBN, AlYN and ZnMgO films: 12% off on 13 values (mark 10%); the changes are 39% off; 7 of 8 go the right way. This missed our marks."], "members": [{"member": "B", "r²SCAN+rVV10": 1.38, "r²SCAN": 1.43, "PBEsol": 0.94, "LDA": 1.01, "HSE06": 2.68}, {"member": "Al", "r²SCAN+rVV10": 1.29, "r²SCAN": 1.33, "PBEsol": 0.82, "LDA": 0.89, "HSE06": 2.57}, {"member": "Ga", "r²SCAN+rVV10": 1.1, "r²SCAN": 1.14, "PBEsol": 0.65, "LDA": 0.71, "HSE06": 2.38}, {"member": "In", "r²SCAN+rVV10": 0.91, "r²SCAN": 0.95, "PBEsol": 0.49, "LDA": 0.52, "HSE06": 2.12}, {"member": "Sc", "r²SCAN+rVV10": 1.48, "r²SCAN": 1.52, "PBEsol": 1.02, "LDA": 1.09, "HSE06": 2.77}, {"member": "Y", "r²SCAN+rVV10": 1.46, "r²SCAN": 1.5, "PBEsol": 1.0, "LDA": 1.07, "HSE06": 2.74}], "agreement": {"margin": 0.03, "all methods": {"on_each_member's_sign": {"agree": 6, "disagree": 0}, "on_each_pair's_order": {"agree": 14, "disagree": 0, "too_close_to_tell": 1}}, "r²SCAN against r²SCAN+rVV10": {"on_each_member's_sign": {"agree": 6, "disagree": 0}, "on_each_pair's_order": {"agree": 14, "disagree": 0, "too_close_to_tell": 1}, "mean_difference": 0.0417, "mean_absolute_difference_as_percent_of_the_mean_size": 3.3, "mean_absolute_difference_in_changes_between_members_as_percent_of_their_mean_size": 1.2}, "PBEsol against r²SCAN+rVV10": {"on_each_member's_sign": {"agree": 6, "disagree": 0}, "on_each_pair's_order": {"agree": 14, "disagree": 0, "too_close_to_tell": 1}, "mean_difference": -0.45, "mean_absolute_difference_as_percent_of_the_mean_size": 35.4, "mean_absolute_difference_in_changes_between_members_as_percent_of_their_mean_size": 8.0}, "LDA against r²SCAN+rVV10": {"on_each_member's_sign": {"agree": 6, "disagree": 0}, "on_each_pair's_order": {"agree": 14, "disagree": 0, "too_close_to_tell": 1}, "mean_difference": -0.388, "mean_absolute_difference_as_percent_of_the_mean_size": 30.6, "mean_absolute_difference_in_changes_between_members_as_percent_of_their_mean_size": 3.7}, "HSE06 against r²SCAN+rVV10": {"on_each_member's_sign": {"agree": 6, "disagree": 0}, "on_each_pair's_order": {"agree": 14, "disagree": 0, "too_close_to_tell": 1}, "mean_difference": 1.27, "mean_absolute_difference_as_percent_of_the_mean_size": 100.3, "mean_absolute_difference_in_changes_between_members_as_percent_of_their_mean_size": 11.9}}}, {"quantity": "the barrier to uniform reversal by the layered hexagonal structure, in meV per formula unit", "methods_and_checks": ["DFT, from structures that the learned potential PET-MAD proposed. Each semilocal functional has its own relaxations, and any other method is a single point on those of r²SCAN+rVV10. A barrier is its top over the starting state, so it leaves out the larger climb from any lower structure on the way. Barriers have no measured values. The nearest checks against measurements follow, for r²SCAN+rVV10. The steepest slope of a uniform reversal's energy against its polarisation, in stress-free cells, against alloy films' coercive fields: 4.0 times as large on 9 values (mark 50%). This missed our marks. In clamped AlScN it's 6 times. Films switch by nuclei and moving walls. That slope's relative changes, against those of coercive fields: the changes are 39% off; 12 of 14 go the right way. This met our marks."], "members": [{"member": "B", "r²SCAN+rVV10": 150.0, "r²SCAN": 157.5, "PBEsol": 159.8, "LDA": 162.8, "HSE06": 170.7}, {"member": "Al", "r²SCAN+rVV10": 68.1, "r²SCAN": 78.3, "PBEsol": 77.4, "LDA": 75.2, "HSE06": 86.9}, {"member": "Ga", "r²SCAN+rVV10": 71.1, "r²SCAN": 81.9, "PBEsol": 84.2, "LDA": 82.7, "HSE06": 92.6}, {"member": "In", "r²SCAN+rVV10": 64.2, "r²SCAN": 74.0, "PBEsol": 78.7, "LDA": 78.6, "HSE06": 83.5}, {"member": "Sc", "r²SCAN+rVV10": 48.3, "r²SCAN": 58.6, "PBEsol": 62.3, "LDA": 59.8, "HSE06": 67.6}, {"member": "Y", "r²SCAN+rVV10": 62.7, "r²SCAN": 70.8, "PBEsol": 71.8, "LDA": 72.5, "HSE06": 77.5}], "agreement": {"margin": 2.0, "all methods": {"on_each_member's_sign": {"agree": 6, "disagree": 0}, "on_each_pair's_order": {"agree": 13, "disagree": 1, "too_close_to_tell": 1}}, "r²SCAN against r²SCAN+rVV10": {"on_each_member's_sign": {"agree": 6, "disagree": 0}, "on_each_pair's_order": {"agree": 14, "disagree": 0, "too_close_to_tell": 1}, "mean_difference": 9.45, "mean_absolute_difference_as_percent_of_the_mean_size": 12.2, "mean_absolute_difference_in_changes_between_members_as_percent_of_their_mean_size": 4.4}, "PBEsol against r²SCAN+rVV10": {"on_each_member's_sign": {"agree": 6, "disagree": 0}, "on_each_pair's_order": {"agree": 13, "disagree": 0, "too_close_to_tell": 2}, "mean_difference": 11.6, "mean_absolute_difference_as_percent_of_the_mean_size": 15.0, "mean_absolute_difference_in_changes_between_members_as_percent_of_their_mean_size": 8.3}, "LDA against r²SCAN+rVV10": {"on_each_member's_sign": {"agree": 6, "disagree": 0}, "on_each_pair's_order": {"agree": 13, "disagree": 1, "too_close_to_tell": 1}, "mean_difference": 11.2, "mean_absolute_difference_as_percent_of_the_mean_size": 14.5, "mean_absolute_difference_in_changes_between_members_as_percent_of_their_mean_size": 8.5}, "HSE06 against r²SCAN+rVV10": {"on_each_member's_sign": {"agree": 6, "disagree": 0}, "on_each_pair's_order": {"agree": 14, "disagree": 0, "too_close_to_tell": 1}, "mean_difference": 19.1, "mean_absolute_difference_as_percent_of_the_mean_size": 24.6, "mean_absolute_difference_in_changes_between_members_as_percent_of_their_mean_size": 7.3}}}, {"quantity": "the barrier on the lowest free path found, in meV per formula unit", "methods_and_checks": ["DFT, from structures that the learned potential PET-MAD proposed. Each semilocal functional has its own relaxations, and any other method is a single point on those of r²SCAN+rVV10. A barrier is its top over the starting state, so it leaves out the larger climb from any lower structure on the way. On a free path the rows of atoms needn't reverse in step, so its barrier depends on the cell's size. The main method is r²SCAN+rVV10. The other methods have only the saddle that is highest in the main one. Barriers have no measured values. The nearest checks against measurements follow, for r²SCAN+rVV10. The steepest slope of a uniform reversal's energy against its polarisation, in stress-free cells, against alloy films' coercive fields: 4.0 times as large on 9 values (mark 50%). This missed our marks. In clamped AlScN it's 6 times. Films switch by nuclei and moving walls. That slope's relative changes, against those of coercive fields: the changes are 39% off; 12 of 14 go the right way. This met our marks."], "members": [{"member": "B", "note": "Its own record lists a doubt. In PBEsol and LDA no saddle was found near the free path's top, so it has no value there.", "r²SCAN+rVV10": 60.7, "r²SCAN": 57.8, "HSE06": 56.0}, {"member": "Al", "r²SCAN+rVV10": 48.3, "r²SCAN": 44.1, "PBEsol": 44.0, "LDA": 49.4, "HSE06": 38.2}, {"member": "Ga", "r²SCAN+rVV10": 53.1, "r²SCAN": 48.8, "PBEsol": 48.2, "LDA": 53.3, "HSE06": 42.3}, {"member": "In", "r²SCAN+rVV10": 52.9, "r²SCAN": 48.2, "PBEsol": 46.7, "LDA": 53.1, "HSE06": 42.1}, {"member": "Sc", "note": "Its own record lists a doubt. In r²SCAN and PBEsol no saddle was found near the free path's top, so it has no value there.", "r²SCAN+rVV10": 44.9, "LDA": 55.9, "HSE06": 64.2}, {"member": "Y", "r²SCAN+rVV10": 43.0, "r²SCAN": 42.3, "PBEsol": 42.0, "LDA": 45.2, "HSE06": 41.0}], "agreement": {"margin": 2.0, "all methods": {"on_each_member's_sign": {"agree": 6, "disagree": 0}, "on_each_pair's_order": {"agree": 6, "disagree": 5, "too_close_to_tell": 4}}, "HSE06 against r²SCAN+rVV10": {"on_each_member's_sign": {"agree": 6, "disagree": 0}, "on_each_pair's_order": {"agree": 6, "disagree": 5, "too_close_to_tell": 4}, "mean_difference": -3.18, "mean_absolute_difference_as_percent_of_the_mean_size": 19.0, "mean_absolute_difference_in_changes_between_members_as_percent_of_their_mean_size": 154.9}, "r²SCAN against r²SCAN+rVV10": {"on_each_member's_sign": {"agree": 5, "disagree": 0}, "on_each_pair's_order": {"agree": 8, "disagree": 0, "too_close_to_tell": 2}, "mean_difference": -3.36, "mean_absolute_difference_as_percent_of_the_mean_size": 6.5, "mean_absolute_difference_in_changes_between_members_as_percent_of_their_mean_size": 23.4}, "LDA against r²SCAN+rVV10": {"on_each_member's_sign": {"agree": 5, "disagree": 0}, "on_each_pair's_order": {"agree": 5, "disagree": 3, "too_close_to_tell": 2}, "mean_difference": 2.94, "mean_absolute_difference_as_percent_of_the_mean_size": 6.1, "mean_absolute_difference_in_changes_between_members_as_percent_of_their_mean_size": 83.7}, "PBEsol against r²SCAN+rVV10": {"on_each_member's_sign": {"agree": 4, "disagree": 0}, "on_each_pair's_order": {"agree": 4, "disagree": 0, "too_close_to_tell": 2}, "mean_difference": -4.1, "mean_absolute_difference_as_percent_of_the_mean_size": 8.3, "mean_absolute_difference_in_changes_between_members_as_percent_of_their_mean_size": 46.4}}}, {"quantity": "the polarisation that reverses by the layered hexagonal structure, in μC/cm²", "methods_and_checks": ["DFT, from structures that the learned potential PET-MAD proposed. Each semilocal functional has its own relaxations, and any other method is a single point on those of r²SCAN+rVV10. The nearest checks against measurements follow, for r²SCAN+rVV10. The polarisation, against the remanent one of AlScN, AlBN, AlYN, AlGdN, GaScN and ZnMgO films: 7% off on 15 values (mark 10%); the changes are 37% off; 6 of 6 go the right way. This met our marks."], "members": [{"member": "B", "r²SCAN+rVV10": 89.3, "r²SCAN": 88.6, "PBEsol": 89.4, "LDA": 92.3}, {"member": "Al", "r²SCAN+rVV10": 85.2, "r²SCAN": 84.7, "PBEsol": 85.4, "LDA": 87.8}, {"member": "Ga", "r²SCAN+rVV10": 84.8, "r²SCAN": 84.3, "PBEsol": 85.1, "LDA": 87.5}, {"member": "In", "r²SCAN+rVV10": 79.0, "r²SCAN": 78.7, "PBEsol": 79.9, "LDA": 82.1}, {"member": "Sc", "r²SCAN+rVV10": 76.9, "r²SCAN": 76.8, "PBEsol": 78.0, "LDA": 80.1}, {"member": "Y", "r²SCAN+rVV10": 74.1, "r²SCAN": 74.0, "PBEsol": 75.0, "LDA": 77.2}], "agreement": {"margin": 0.3, "all methods": {"on_each_member's_sign": {"agree": 6, "disagree": 0}, "on_each_pair's_order": {"agree": 14, "disagree": 0, "too_close_to_tell": 1}}, "r²SCAN against r²SCAN+rVV10": {"on_each_member's_sign": {"agree": 6, "disagree": 0}, "on_each_pair's_order": {"agree": 15, "disagree": 0}, "mean_difference": -0.367, "mean_absolute_difference_as_percent_of_the_mean_size": 0.4, "mean_absolute_difference_in_changes_between_members_as_percent_of_their_mean_size": 4.1}, "PBEsol against r²SCAN+rVV10": {"on_each_member's_sign": {"agree": 6, "disagree": 0}, "on_each_pair's_order": {"agree": 14, "disagree": 0, "too_close_to_tell": 1}, "mean_difference": 0.583, "mean_absolute_difference_as_percent_of_the_mean_size": 0.7, "mean_absolute_difference_in_changes_between_members_as_percent_of_their_mean_size": 7.2}, "LDA against r²SCAN+rVV10": {"on_each_member's_sign": {"agree": 6, "disagree": 0}, "on_each_pair's_order": {"agree": 14, "disagree": 0, "too_close_to_tell": 1}, "mean_difference": 2.95, "mean_absolute_difference_as_percent_of_the_mean_size": 3.6, "mean_absolute_difference_in_changes_between_members_as_percent_of_their_mean_size": 4.0}}}]}